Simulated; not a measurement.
{"formula": "TmPt2", "space_group": "Fd-3m", "property": "relaxed structure and ground state", "method": {"name": "PBE", "program": "our DFT code", "in_general": "The crystal is relaxed with density functional theory in our DFT code, a plane-wave PAW code, using PBE, a GGA functional, with spin. DFT starts from a learned potential's guess (PET-MAD or PET-OMat) where that lies near the starting structure, and from the starting structure too where the guess goes far. A few collinear magnetic orders are tried wherever a moment survives, and the relaxation keeps the starting symmetry unless such an order lowers it. All this is at 0 K, for perfectly ordered crystals, without zero-point energy, spin–orbit coupling, a Hubbard U or long-range dispersion forces.", "caveats": ["Holding 4f in the core can leave false steps in formation energy against La and Lu, which keep it in the valence. We haven't measured them in PBE. A frozen 4f shell overstates the lanthanides' contraction. In our r²SCAN tests against measured cells, insulators' volumes were typically 2% too large with Pr or Nd and 1 to 2% too small with Dy to Tm, against 0.5% too large with Y, La or Lu.", "Our PAW files hold the 4f electrons of Tm in the core, as those of a trivalent ion, so its 4f moments and levels are left out unless a method treats that shell by name."]}, "notes": ["Tm is calculated as trivalent, with its 4f electrons held in the core, so their moment and levels are left out. Its PAW file is pslibrary's, regenerated by Quantum ESPRESSO 7.5's atomic code with an added f projector that was set by agreement with VASP.", "Holding 4f in the core can leave false steps in formation energy against La and Lu, which keep it in the valence. We haven't measured them in PBE. A frozen 4f shell overstates the lanthanides' contraction. In our r²SCAN tests against measured cells, insulators' volumes were typically 2% too large with Pr or Nd and 1 to 2% too small with Dy to Tm, against 0.5% too large with Y, La or Lu."], "values": {"volume_Å3_per_atom": 18.61, "density_g_per_cm3": 16.63, "formation_energy_eV_per_atom": -1.104, "band_gap_eV": 0.0, "magnetic_order_without_4f_moments": "none"}, "structure": {"origin_choice": 2, "cell": {"a": 7.643}, "sites": [["Tm", "8a", 0.125, 0.125, 0.125], ["Pt", "16d", 0.5, 0.5, 0.5]], "relaxed_in": "PBE", "starting_structure": "a measured one from the Crystallography Open Database", "before_relaxation": {"space_group": "Fd-3m", "origin_choice": 2, "cell": {"a": 7.556}, "sites": [["Tm", "8a", 0.125, 0.125, 0.125], ["Pt", "16d", 0.5, 0.5, 0.5]]}}, "measured": ["Measured at an unlisted temperature: a = 7.556 Å (Moriarty et al., Acta Crystallographica 21, 840, 1966; COD 2310232). The relaxed volume is 3.5% larger."], "notes_on_the_results": {"notes": ["Relaxed TmPt₂: space group Fd-3m, 6 atoms in the primitive cell, 18.61 Å³ per atom, 16.63 g/cm³", "Neighbours: Tm has 12 Pt at 3.17 Å and 4 Tm at 3.31 Å. Pt has 6 Pt at 2.70 Å and 6 Tm at 3.17 Å [icosahedron].", "Formation energy: −1.104 eV per atom, from hcp Tm (space group P6_3/mmc) and fcc Pt (space group Fm-3m).", "Magnetism: no moments. No lower state came from starting with parallel spins. Tm's 4f moment is left out, since its 4f electrons are held in the core.", "Band gap (PBE): none, so it is a metal. The density of states at the Fermi level, averaged over about 0.1 eV, is 0.64 per eV per atom."]}, "run_times": {"this_calculation": ["Our DFT code, PBE single point, 5 runs (6 atoms): from 4 s (7×7×7 k-mesh, light settings) to 10 s (7×7×7 k-mesh, spin-polarised, light settings) on 4 vCPUs (Intel Xeon), summing to 34 s.", "Our DFT code, PBE relaxation (6 atoms, 7×7×7 k-mesh, 7 steps): 21 s on 4 vCPUs (Intel Xeon).", "Our DFT code, PBE single point with band energies (6 atoms, 432 k-points, bands at 72 k-points): 10 s on 4 vCPUs (Intel Xeon).", "Together these used 4.3 vCPU-minutes."]}}